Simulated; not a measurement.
{"material": "Sr(111) on Al-ended V₂AlC(0001) (211 MAX structure)", "family": "metal films on conducting carbides and nitrides", "design": {"metal": "Sr(111)", "substrate": "V2AlC(0001):Al"}, "interface": "Sr(111) on Al-ended V₂AlC(0001) (211 MAX structure)", "metal_structure": "fcc", "model": "A clean film on a clean face, at 0 K. It is strained to a common cell with at least six of its atoms to a layer, and never to a smaller one or a multiple of that, even where the two lattices match, so it usually meets the face at many different sites. The work of adhesion is the work to part them, or twice the metal's surface energy if that is less. The contact angle follows from it by the Young–Dupré equation.", "method": "r²SCAN+rVV10 with PAW at 450 eV, in the DFT code. The learned potential PET-MAD searched for the face's reconstruction and the film's placing, and DFT relaxed the lowest that it found, with the ceramic's lower half held and the film's outer layers rigid. There is no dipole correction. Each material's crystal and surface energy, and an insulator's band edges, were calculated once beforehand, and aren't among this design's timed runs.", "check_against_measurements": {"summary": "The work of adhesion was compared with published wetting, mostly read at second hand (Samsonov 1980, Xiao 1996, Nicholas 1998, Frage 2002, and others). Nearly all is of liquid drops, whose works were divided by 0.78, the median ratio of the liquids' measured tensions to the calculated surface energies. Only six pairs on these crystals were scored, too few for a verdict. Changes between Ag, Cu, Co and Ni on TiN were 0.89 J/m² off, against 1.68 for predicting none. The one change of substrate was 2.7 J/m² off, against a single doubtful angle for Co on ZrN, so the least change is supported only for a change of metal. On TiN and TiC, Ag, Cu, Co and Sn came out 0.5 to 1.2 J/m² too high. Pairs that reacted in the laboratory or were disputed were left out, though some are allowed here, such as Co on TiC. The angle was not scored, and the height is unchecked. Those six are all on the rock salt structure. Two that were found later, Cu on Mo₂C and Ag on Ti₂SnC, were missed by 0.1 and 0.2 J/m². The second was calculated to wet fully, so its value is just twice silver's surface energy. The other structures are unchecked, as are films of Sb, Bi and compounds.", "properties": {"work of adhesion": {"bar": "missed, with an error in a change of 1.30 J/m² where at most 0.45 was allowed, on 4 independent changes where 8 were needed", "least_change_taken_as_resolved": "1.5 J/m²"}}}, "warnings": ["This face's ending names its highest atoms, or an ionic crystal's highest cation, which needn't make up its whole outer plane."], "work_of_adhesion_J_per_m2": 0.86, "work_to_part_J_per_m2": 1.5, "work_to_part_before_sides_relax_J_per_m2": 1.58, "work_to_part_by_PET_MAD_J_per_m2": 1.37, "given_back_as_sides_relax_J_per_m2": {"film": 0.01, "ceramic": 0.07}, "contact_angle_degrees": 0, "metal_surface_energy_J_per_m2": 0.43, "ceramic_surface_energy_mean_of_both_faces_J_per_m2": 2.72, "first_layer_above_highest_ceramic_atom_angstrom": 2.82, "first_layer_to_nearest_ceramic_atom": {"Sr–Al": {"least_angstrom": 3.13, "mean_angstrom": 3.23, "film_atoms": 7, "film_atoms_near_the_least": 7, "near_means_within_angstrom": 0.35}, "Sr–V": {"least_angstrom": 5.12, "mean_angstrom": 5.21, "film_atoms": 7, "film_atoms_near_the_least": 7, "near_means_within_angstrom": 0.35}, "Sr–C": {"least_angstrom": 6.24, "mean_angstrom": 6.31, "film_atoms": 7, "film_atoms_near_the_least": 7, "near_means_within_angstrom": 0.35}}, "in_the_top_angstrom_of_a_cell_of_the_bare_face": "1 Al", "area_angstrom2": 114.9, "film_principal_strains": [0.0151, 0.0151], "angle_as_laid_between_film_shortest_in_plane_bond_and_face_shortest_repeat_degrees": 19.1, "k_mesh": [3, 3, 1], "crystals": ["V₂AlC is indexed in P63/mmc, with a = 2.880 Å, c = 13.098 Å, as DFT relaxed it. It started from the Materials Project's entry mp-1025497, which PET-MAD relaxed first."], "structure_relaxed_by_PET_MAD": {"cell_angstrom": [[11.52, 0.0, 0.0], [5.76, 9.977, 0.0], [0.0, 0.0, 35.436]], "elements": ["Al", "Al", "Al", "Al", "Al", "Al", "Al", "Al", "Al", "Al", "Al", "Al", "Al", "Al", "Al", "Al", "V", "V", "V", "V", "V", "V", "V", "V", "V", "V", "V", "V", "V", "V", "V", "V", "C", "C", "C", "C", "C", "C", "C", "C", "C", "C", "C", "C", "C", "C", "C", "C", "V", "V", "V", "V", "V", "V", "V", "V", "V", "V", "V", "V", "V", "V", "V", "V", "Al", "Al", "Al", "Al", "Al", "Al", "Al", "Al", "Al", "Al", "Al", "Al", "Al", "Al", "Al", "Al", "V", "V", "V", "V", "V", "V", "V", "V", "V", "V", "V", "V", "V", "V", "V", "V", "C", "C", "C", "C", "C", "C", "C", "C", "C", "C", "C", "C", "C", "C", "C", "C", "V", "V", "V", "V", "V", "V", "V", "V", "V", "V", "V", "V", "V", "V", "V", "V", "Sr", "Sr", "Sr", "Sr", "Sr", "Sr", "Sr", "Sr", "Sr", "Sr", "Sr", "Sr", "Sr", "Sr", "Sr", "Sr", "Sr", "Sr", "Sr", "Sr", "Sr", "Sr", "Sr", "Sr", "Sr", "Sr", "Sr", "Sr"], "positions_angstrom": [[5.759, 8.309, 16.293], [1.463, 0.778, 16.488], [2.909, 3.371, 16.485], [4.32, 5.861, 16.561], [8.652, 8.28, 16.56], [4.297, 0.9, 16.439], [5.772, 3.327, 16.311], [7.186, 5.82, 16.552], [11.555, 8.25, 16.502], [7.118, 0.822, 16.482], [8.602, 3.32, 16.552], [10.077, 5.828, 16.309], [14.431, 8.389, 16.507], [10.148, 0.821, 16.461], [11.458, 3.343, 16.471], [12.921, 5.772, 16.433], [7.218, 9.147, 14.278], [2.878, 1.667, 14.289], [4.31, 4.169, 14.284], [5.759, 6.632, 14.282], [10.082, 9.136, 14.319], [5.756, 1.656, 14.268], [7.214, 4.164, 14.284], [8.624, 6.658, 14.285], [12.96, 9.142, 14.297], [8.635, 1.664, 14.319], [10.073, 4.142, 14.278], [11.527, 6.651, 14.269], [15.835, 9.152, 14.269], [11.525, 1.659, 14.292], [12.956, 4.153, 14.288], [14.407, 6.657, 14.316], [11.523, -0.001, 13.155], [12.957, 2.493, 13.157], [14.392, 4.994, 13.164], [15.839, 7.48, 13.16], [2.888, 0.002, 13.164], [4.315, 2.498, 13.155], [5.758, 4.981, 13.151], [7.193, 7.483, 13.15], [5.756, -0.009, 13.164], [7.201, 2.495, 13.162], [8.642, 4.991, 13.151], [10.075, 7.482, 13.162], [8.632, 0.005, 13.165], [10.076, 2.485, 13.165], [11.516, 4.984, 13.154], [12.966, 7.483, 13.164], [5.758, 8.311, 12.025], [1.441, 0.83, 12.026], [2.877, 3.324, 12.026], [4.313, 5.819, 12.028], [8.644, 8.314, 12.028], [4.318, 0.824, 12.03], [5.758, 3.323, 12.026], [7.198, 5.816, 12.022], [11.518, 8.314, 12.031], [7.201, 0.827, 12.032], [8.638, 3.316, 12.028], [10.078, 5.817, 12.025], [14.396, 8.31, 12.03], [10.074, 0.832, 12.03], [11.518, 3.32, 12.026], [12.963, 5.819, 12.029], [7.2, 9.145, 9.853], [2.88, 1.663, 9.853], [4.32, 4.157, 9.853], [5.76, 6.651, 9.853], [10.08, 9.145, 9.853], [5.76, 1.663, 9.853], [7.2, 4.157, 9.853], [8.64, 6.651, 9.853], [12.96, 9.145, 9.853], [8.64, 1.663, 9.853], [10.08, 4.157, 9.853], [11.52, 6.651, 9.853], [15.84, 9.145, 9.853], [11.52, 1.663, 9.853], [12.96, 4.157, 9.853], [14.4, 6.651, 9.853], [5.758, 8.315, 7.694], [1.438, 0.833, 7.694], [2.878, 3.327, 7.694], [4.318, 5.821, 7.694], [8.638, 8.315, 7.694], [4.318, 0.833, 7.694], [5.758, 3.327, 7.694], [7.198, 5.821, 7.694], [11.518, 8.315, 7.694], [7.198, 0.833, 7.694], [8.638, 3.327, 7.694], [10.078, 5.821, 7.694], [14.398, 8.315, 7.694], [10.078, 0.833, 7.694], [11.518, 3.327, 7.694], [12.958, 5.821, 7.694], [11.518, 0.002, 6.545], [12.958, 2.496, 6.545], [14.398, 4.99, 6.545], [15.838, 7.484, 6.545], [2.878, 0.002, 6.545], [4.318, 2.496, 6.545], [5.758, 4.99, 6.545], [7.198, 7.484, 6.545], [5.758, 0.002, 6.545], [7.198, 2.496, 6.545], [8.638, 4.99, 6.545], [10.078, 7.484, 6.545], [8.638, 0.002, 6.545], [10.078, 2.496, 6.545], [11.518, 4.99, 6.545], [12.958, 7.484, 6.545], [7.198, 9.148, 5.5], [2.878, 1.665, 5.5], [4.318, 4.159, 5.5], [5.758, 6.653, 5.5], [10.078, 9.148, 5.5], [5.758, 1.665, 5.5], [7.198, 4.159, 5.5], [8.638, 6.653, 5.5], [12.958, 9.148, 5.5], [8.638, 1.665, 5.5], [10.078, 4.159, 5.5], [11.518, 6.653, 5.5], [15.838, 9.148, 5.5], [11.518, 1.665, 5.5], [12.958, 4.159, 5.5], [14.398, 6.653, 5.5], [18.643, 12.489, 19.325], [14.495, 11.087, 19.375], [21.925, 9.589, 19.371], [17.82, 8.207, 19.306], [19.47, 16.791, 19.377], [26.809, 15.315, 19.312], [22.718, 13.956, 19.315], [21.094, 12.025, 22.937], [16.971, 10.61, 22.939], [12.854, 9.176, 22.962], [20.256, 7.748, 22.939], [21.918, 16.312, 22.944], [17.797, 14.874, 22.939], [25.193, 13.465, 22.94], [23.546, 11.562, 26.434], [19.432, 10.137, 26.434], [15.318, 8.712, 26.434], [11.203, 7.286, 26.434], [24.369, 15.838, 26.434], [20.255, 14.412, 26.434], [16.14, 12.987, 26.434], [18.609, 12.512, 29.936], [14.495, 11.087, 29.936], [21.9, 9.662, 29.936], [17.786, 8.237, 29.936], [19.432, 16.788, 29.936], [26.838, 15.363, 29.936], [22.723, 13.938, 29.936]]}, "structure_relaxed_by_DFT": {"cell_angstrom": [[11.52, 0.0, 0.0], [5.76, 9.977, 0.0], [0.0, 0.0, 35.436]], "elements": ["Al", "Al", "Al", "Al", "Al", "Al", "Al", "Al", "Al", "Al", "Al", "Al", "Al", "Al", "Al", "Al", "V", "V", "V", "V", "V", "V", "V", "V", "V", "V", "V", "V", "V", "V", "V", "V", "C", "C", "C", "C", "C", "C", "C", "C", "C", "C", "C", "C", "C", "C", "C", "C", "V", "V", "V", "V", "V", "V", "V", "V", "V", "V", "V", "V", "V", "V", "V", "V", "Al", "Al", "Al", "Al", "Al", "Al", "Al", "Al", "Al", "Al", "Al", "Al", "Al", "Al", "Al", "Al", "V", "V", "V", "V", "V", "V", "V", "V", "V", "V", "V", "V", "V", "V", "V", "V", "C", "C", "C", "C", "C", "C", "C", "C", "C", "C", "C", "C", "C", "C", "C", "C", "V", "V", "V", "V", "V", "V", "V", "V", "V", "V", "V", "V", "V", "V", "V", "V", "Sr", "Sr", "Sr", "Sr", "Sr", "Sr", "Sr", "Sr", "Sr", "Sr", "Sr", "Sr", "Sr", "Sr", "Sr", "Sr", "Sr", "Sr", "Sr", "Sr", "Sr", "Sr", "Sr", "Sr", "Sr", "Sr", "Sr", "Sr"], "positions_angstrom": [[5.729, 8.309, 16.249], [1.476, 0.761, 16.447], [2.917, 3.382, 16.455], [4.324, 5.864, 16.538], [8.646, 8.274, 16.537], [4.292, 0.924, 16.38], [5.789, 3.298, 16.267], [7.184, 5.82, 16.508], [11.568, 8.237, 16.461], [7.096, 0.815, 16.438], [8.604, 3.328, 16.525], [10.093, 5.848, 16.263], [14.436, 8.406, 16.456], [10.177, 0.814, 16.415], [11.443, 3.341, 16.428], [12.899, 5.748, 16.381], [7.214, 9.147, 14.242], [2.877, 1.669, 14.246], [4.309, 4.168, 14.248], [5.757, 6.635, 14.24], [10.078, 9.14, 14.281], [5.757, 1.659, 14.224], [7.211, 4.164, 14.24], [8.624, 6.658, 14.242], [12.957, 9.144, 14.252], [8.636, 1.664, 14.282], [10.073, 4.144, 14.24], [11.522, 6.652, 14.225], [15.834, 9.151, 14.226], [11.523, 1.659, 14.25], [12.954, 4.153, 14.246], [14.402, 6.654, 14.278], [11.524, -0.001, 13.124], [12.957, 2.494, 13.125], [14.392, 4.995, 13.135], [15.837, 7.48, 13.131], [2.889, 0.003, 13.134], [4.316, 2.501, 13.124], [5.759, 4.981, 13.123], [7.191, 7.484, 13.122], [5.755, -0.008, 13.131], [7.204, 2.494, 13.131], [8.643, 4.994, 13.121], [10.075, 7.485, 13.131], [8.632, 0.007, 13.132], [10.076, 2.484, 13.135], [11.515, 4.984, 13.122], [12.966, 7.483, 13.13], [5.758, 8.313, 11.994], [1.441, 0.831, 11.997], [2.878, 3.329, 11.998], [4.314, 5.821, 12.0], [8.642, 8.316, 11.999], [4.319, 0.829, 11.998], [5.759, 3.326, 11.994], [7.198, 5.82, 11.992], [11.516, 8.315, 11.999], [7.201, 0.832, 12.0], [8.639, 3.32, 11.999], [10.077, 5.821, 11.994], [14.398, 8.312, 11.999], [10.076, 0.833, 11.999], [11.516, 3.323, 11.997], [12.961, 5.821, 11.998], [7.2, 9.145, 9.853], [2.88, 1.663, 9.853], [4.32, 4.157, 9.853], [5.76, 6.651, 9.853], [10.08, 9.145, 9.853], [5.76, 1.663, 9.853], [7.2, 4.157, 9.853], [8.64, 6.651, 9.853], [12.96, 9.145, 9.853], [8.64, 1.663, 9.853], [10.08, 4.157, 9.853], [11.52, 6.651, 9.853], [15.84, 9.145, 9.853], [11.52, 1.663, 9.853], [12.96, 4.157, 9.853], [14.4, 6.651, 9.853], [5.758, 8.315, 7.694], [1.438, 0.833, 7.694], [2.878, 3.327, 7.694], [4.318, 5.821, 7.694], [8.638, 8.315, 7.694], [4.318, 0.833, 7.694], [5.758, 3.327, 7.694], [7.198, 5.821, 7.694], [11.518, 8.315, 7.694], [7.198, 0.833, 7.694], [8.638, 3.327, 7.694], [10.078, 5.821, 7.694], [14.398, 8.315, 7.694], [10.078, 0.833, 7.694], [11.518, 3.327, 7.694], [12.958, 5.821, 7.694], [11.518, 0.002, 6.545], [12.958, 2.496, 6.545], [14.398, 4.99, 6.545], [15.838, 7.484, 6.545], [2.878, 0.002, 6.545], [4.318, 2.496, 6.545], [5.758, 4.99, 6.545], [7.198, 7.484, 6.545], [5.758, 0.002, 6.545], [7.198, 2.496, 6.545], [8.638, 4.99, 6.545], [10.078, 7.484, 6.545], [8.638, 0.002, 6.545], [10.078, 2.496, 6.545], [11.518, 4.99, 6.545], [12.958, 7.484, 6.545], [7.198, 9.148, 5.5], [2.878, 1.665, 5.5], [4.318, 4.159, 5.5], [5.758, 6.653, 5.5], [10.078, 9.148, 5.5], [5.758, 1.665, 5.5], [7.198, 4.159, 5.5], [8.638, 6.653, 5.5], [12.958, 9.148, 5.5], [8.638, 1.665, 5.5], [10.078, 4.159, 5.5], [11.518, 6.653, 5.5], [15.838, 9.148, 5.5], [11.518, 1.665, 5.5], [12.958, 4.159, 5.5], [14.398, 6.653, 5.5], [18.623, 12.488, 19.364], [14.51, 11.096, 19.378], [21.901, 9.623, 19.371], [17.805, 8.189, 19.324], [19.482, 16.755, 19.371], [26.823, 15.373, 19.334], [22.762, 13.943, 19.336], [21.093, 12.035, 22.936], [16.976, 10.594, 22.935], [12.857, 9.175, 22.951], [20.257, 7.75, 22.931], [21.916, 16.304, 22.933], [17.785, 14.878, 22.933], [25.198, 13.46, 22.935], [23.548, 11.559, 26.436], [19.434, 10.134, 26.436], [15.319, 8.708, 26.436], [11.205, 7.283, 26.436], [24.371, 15.835, 26.436], [20.256, 14.409, 26.436], [16.142, 12.984, 26.436], [18.611, 12.509, 29.938], [14.496, 11.084, 29.938], [21.902, 9.659, 29.938], [17.788, 8.234, 29.938], [19.434, 16.785, 29.938], [26.839, 15.36, 29.938], [22.725, 13.934, 29.938]]}, "work_of_adhesion_is_capped": "The calculated work to part is larger than the metal's own work of cohesion, so the work of adhesion is the latter. The work to part is the interface's, and a margin of under about 0.1 J/m² doesn't settle which would break first.", "run_times": ["search of a film's placings with PET-MAD (156 atoms): 86 s on 16 vCPUs (Intel Xeon).", "r²SCAN+rVV10 relaxation of a slab, 5 runs (28 to 156 atoms): 29 to 353 s each on 16 vCPUs (AMD EPYC)."]}